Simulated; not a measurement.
{"kind": "a ferroelectric domain wall's energy and its barrier to moving", "material": "HfO₂", "phase": "the polar orthorhombic phase (Pca2₁), with its long axis a, its polar and spacer layers of oxygen stacked along b, and its polar axis c. Its non-polar parent is taken as the cubic fluorite", "condition": "a bulk crystal strained across its polar axis, by 0% along a and +3% along b, with c relaxed, as in a film", "wall": "180° wall on (100), with the tetragonal pattern kept and the polar layers in register", "domains": "B is A under the operation (−a,b,−c) about a cation's site of the cubic fluorite. The tetragonal pattern is the oxygen columns' alternating shift along a.", "route": "As the wall moves, each oxygen stays within its own tetrahedron of cations.", "method": "Plane-wave PAW DFT at 0 K, with no applied field and no zero-point energy, in our DFT code, whose builds are named with the runs below. The main method is r²SCAN+rVV10, on whose forces the structures were relaxed. The periodic cell has 120 sites and two walls, and is 52 Å long. Its first two vectors are the single domain's, and its third was free, under that domain's own stress, so that the energies are enthalpies. The two domains were joined at a plane and relaxed, from 1 start. The learned potential PET-MAD then relaxed 15 shaken or shifted copies of one wall, and found no other low form that passed our tests. The step is a climbing elastic band of 9 images, on which one wall moves by 2.62 Å to its next like place, everywhere at once. PET-MAD relaxed 6 starting paths, and DFT 1 of them, with steps that the potential proposed. For those starts and steps, a rough term for long-range electric fields was added to the potential. All that was done again in r²SCAN and PBEsol, each from its own relaxed crystal. The values in LDA and HSE06 are single points on the main method's structures, stretched to each one's own lattice, which tend to agree better than separate relaxations would. Our DFT code's energies are on a 4×4×1 k-mesh through Γ, where the relaxations had it shifted, at a cutoff of 540 eV (510 in HSE06). Its search for lower electronic states was on for each of those points, which were closed shells, without spin. A real wall moves far more easily, by small nuclei and with the help of heat.", "numerical_checks": "In a few early wurtzites and PbTiO₃, VASP's wall energies and barriers on the same structures lay within 3% of these. In 19 walls a search three times as wide changed no energy by over 0.1%, and lowered no barrier by over 3.4 mJ/m² (7%). In short cells of 17 wurtzites and PbTiO₃ the RPA's wall energies lay 3 to 14% over r²SCAN's, and its barriers within 9%. In AgI, CuI and CuBr its energies were 25 to 290% higher, and its barriers up to 41%. In nine fluorites its energies lay within 3%, but for the Pbca wall's, which were about 10 mJ/m² (35 to 71%) lower, and its barriers were up to 54% higher. In longer cells GaN's values moved by under 1%, and the energy and barrier of PbTiO₃'s 90° wall by 1.5 and 11%.", "series": ["The 180° wall on (100), with the tetragonal pattern kept and the polar layers in register, moving so that each oxygen stays within its own tetrahedron of cations, in bulk HfO₂ that is strained across its polar axis, changing the strain along b"], "lab_check": "No measured wall energy, barrier or binding energy was found for HfO₂ or ZrO₂, so these values are unchecked. Of the first twelve 180° walls calculated in Hf₀.₅Zr₀.₅O₂, the main method's lowest is the one that is locally Pbca, which is the one that has been imaged (PMC8814215). That is a weak test, since earlier calculations agree. A preprint's line scans find more La at two of HfO₂'s walls than in the domains (arXiv:2603.15041), and our mark, set beforehand, was that La paired with a vacancy binds by over 0.05 eV at more than half of the walls. It does so at four of the six that were calculated, one of them by only 0.07 eV, and the other two give no binding, since the vacancy hops. That too is weak, as it tests only a sign, and our rule for telling a hop was settled after those runs.", "doubts": ["Some of these results are doubtful; see the notes after them."], "wall_energy_mJ_per_m2": {"r²SCAN+rVV10": 213.1, "r²SCAN": 185.3, "PBEsol": 183.7, "LDA": 211.4, "HSE06": 161.0}, "barrier_to_one_step_mJ_per_m2": {"r²SCAN+rVV10": 128.6, "r²SCAN": 132.3, "PBEsol": 132.4, "LDA": 135.2, "HSE06": 137.1}, "agreement": "The methods agree on the sign of the wall's energy, and span 24% of the largest value. The methods agree on the sign of the barrier, and span 6% of the largest value.", "frame": "The wall lies in the xy plane, with the domain A above it and B below, and a step moves it upwards, so that B grows. From the non-polar parent, A's cations are shifted against its anions towards +x, and B's towards −x, and at a 90° wall both towards +z as well. A row is a line of atoms along x.", "in_r²SCAN+rVV10": {"single_domain": {"lattice_Å": {"a": 5.231, "b": 5.168, "c": 4.995}, "tensile_stress_GPa": {"a": 3.2, "b": 11.3, "c": 0.0}, "change_of_polarisation_as_the_wall_passes_by_Berry_phases_µC_per_cm2": 99.9}, "expansion_across_the_wall_pm": 4, "offset_of_A's_cation_lattice_from_B's_along_x_and_y_pm": [38, 36], "rows_across_the_wall": {"columns": "element, height above the wall (Å), shift along x (Å) from the middle of its four cations in the cubic parent", "rows": ["O -7.8 0.539", "O -7.8 0.010", "O -5.2 0.525", "O -5.2 0.006", "O -2.6 0.441", "O -2.6 0.013", "O 0.0 0.000", "O 0.0 0.000", "O 2.6 -0.441", "O 2.6 -0.014", "O 5.2 -0.525", "O 5.2 -0.007", "O 7.9 -0.540", "O 7.9 -0.010"]}, "bonds_and_charges": {"about": "An ion's neighbours are the counter-ions within 1.27 times the mean of its three shortest bonds.", "in_a_domain": {"O": {"least_and_most_Bader_charge": [-1.37, -1.36]}, "Hf": {"ions_by_number_of_neighbours": {"7": 4}, "shortest_mean_longest_bond_Å": [2.054, 2.157, 2.253], "least_and_most_Bader_charge": [2.74, 2.74]}}, "within_2.9_Å_of_the_wall": {"O": {"least_and_most_Bader_charge": [-1.38, -1.36]}, "Hf": {"ions_by_number_of_neighbours": {"7": 4}, "shortest_mean_longest_bond_Å": [2.035, 2.153, 2.313], "least_and_most_Bader_charge": [2.73, 2.74]}}, "the_same_at_the_top_of_the_step": {"Hf": {"ions_by_number_of_neighbours": {"6": 1, "7": 4, "8": 1}, "shortest_mean_longest_bond_Å": [2.034, 2.166, 2.383], "least_and_most_Bader_charge": [2.73, 2.74]}, "O": {"least_and_most_Bader_charge": [-1.38, -1.35]}}}, "step": {"wall's_area_in_the_cell_Å2": 25.8, "images'_energies_meV": [0, 9, 30, 85, 171, 207, 174, 90, 31, 9, 0], "share_of_the_step's_dipole_by_formal_charges": [0.0, 0.01, 0.04, 0.12, 0.29, 0.5, 0.7, 0.86, 0.95, 0.97, 1.0], "furthest_move": "O, by 0.79 Å"}}, "in_r²SCAN": {"lattice_Å": {"a": 5.246, "b": 5.181, "c": 5.011}, "tensile_stress_GPa": {"a": 3.0, "b": 11.2, "c": 0.0}, "change_of_polarisation_as_the_wall_passes_by_Berry_phases_µC_per_cm2": 95.7}, "in_PBEsol": {"lattice_Å": {"a": 5.228, "b": 5.168, "c": 4.992}, "tensile_stress_GPa": {"a": 3.0, "b": 10.7, "c": 0.0}, "change_of_polarisation_as_the_wall_passes_by_Berry_phases_µC_per_cm2": 100.6}, "band_edges": {"about": "On the k-mesh, with the potentials lined up in the middles of the domains.", "r²SCAN+rVV10": {"gap_of_a_single_domain_eV": 4.906, "gap_of_the_cell_with_walls_eV": 4.733, "shifts_of_its_valence_and_conduction_edges_eV": [0.05, -0.12]}, "HSE06": {"gap_of_a_single_domain_eV": 6.05, "gap_of_the_cell_with_walls_eV": 5.888, "shifts_of_its_valence_and_conduction_edges_eV": [0.04, -0.12]}}, "structure_in_r²SCAN+rVV10": {"about": "The atoms within 5.5 Å of the plane where the domains were joined, in Å.", "cell": [[4.995, 0.0, 0.0], [0.0, 5.168, 0.0], [0.001, 0.0, 52.392]], "atoms": ["O 1.060 3.868 -5.359", "O 3.558 3.861 -5.120", "O 1.572 1.448 -4.673", "Hf -0.191 2.461 -4.089", "Hf 2.294 -0.247 -3.781", "O 1.070 3.530 -2.748", "O 3.573 3.490 -2.485", "O 1.463 0.854 -2.104", "O 4.035 0.769 -3.209", "Hf -0.163 -0.293 -1.480", "Hf 2.298 2.481 -1.145", "O 1.244 4.005 -0.135", "O 3.749 3.747 0.137", "O 1.303 1.503 0.507", "O 3.690 1.080 -0.505", "Hf 0.161 2.876 1.483", "Hf 2.694 0.102 1.147", "O 1.419 4.262 2.487", "O 3.922 4.221 2.750", "O 0.957 1.815 3.211", "O 3.529 1.729 2.105", "Hf 0.189 0.122 4.091", "Hf 2.698 2.830 3.783", "O 1.435 3.890 5.122", "O 3.933 3.883 5.360", "O 3.420 1.135 4.674"]}, "notes_on_the_results": {"doubts": ["So this form may be only metastable."]}, "run_times": ["r²SCAN+rVV10 relaxation of the unit cell in our DFT code, with starts or steps proposed by the learned potential PET-MAD, and its Berry phases, 2 runs (12 atoms): 73 to 75 s each on 8 vCPUs (AMD EPYC).", "r²SCAN+rVV10 relaxations and elastic bands of a clean wall in our DFT code, with starts or steps proposed by the learned potential PET-MAD and a rough term for long-range fields (120 atoms): 3,141 s on 16 vCPUs (AMD EPYC).", "r²SCAN+rVV10 single points in our DFT code, with a search for lower electronic states (120 atoms): 1,056 s on 16 vCPUs (AMD EPYC).", "LDA relaxation of the unit cell in our DFT code, with starts or steps proposed by the learned potential PET-MAD, and its Berry phases, 2 runs (12 atoms): 55 to 109 s each on 8 vCPUs (AMD EPYC, Intel Xeon).", "LDA single points in our DFT code, with a search for lower electronic states (120 atoms): 857 s on 16 vCPUs (Intel Xeon).", "HSE06 relaxation of the unit cell in our DFT code, with starts or steps proposed by the learned potential PET-MAD, 2 runs (12 atoms): 63 to 84 s each on 8 vCPUs (AMD EPYC, Intel Xeon).", "HSE06 single points in our DFT code, with a search for lower electronic states (120 atoms): 5,385 s on 32 vCPUs (Intel Xeon).", "r²SCAN relaxation of the unit cell in our DFT code, with starts or steps proposed by the learned potential PET-MAD, and its Berry phases, 2 runs (12 atoms): 61 to 62 s each on 8 vCPUs (AMD EPYC).", "r²SCAN relaxations and elastic bands of a clean wall in our DFT code, with starts or steps proposed by the learned potential PET-MAD and a rough term for long-range fields (120 atoms): 5,035 s on 16 vCPUs (Intel Xeon).", "r²SCAN single points in our DFT code, with a search for lower electronic states (120 atoms): 1,549 s on 16 vCPUs (Intel Xeon).", "PBEsol relaxation of the unit cell in our DFT code, with starts or steps proposed by the learned potential PET-MAD, and its Berry phases, 2 runs (12 atoms): 63 to 90 s each on 8 vCPUs (AMD EPYC).", "PBEsol relaxations and elastic bands of a clean wall in our DFT code, with starts or steps proposed by the learned potential PET-MAD and a rough term for long-range fields (120 atoms): 3,060 s on 16 vCPUs (Intel Xeon).", "PBEsol single points in our DFT code, with a search for lower electronic states (120 atoms): 244 s on 16 vCPUs (Intel Xeon)."]}